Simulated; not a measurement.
{"formula": "Ta4C2PS", "space_group": "P-6m2", "property": "electric field gradients and quadrupole couplings", "method": {"name": "r²SCAN", "program": "dft", "known_error": "In our tests on 74 crystals, 83 quadrupole couplings of various elements lay typically 10% from the measured ones, and within 25% four times in five, though small ones can be far off."}, "notes": ["The gradients are for atoms at rest. Vzz is the tensor's principal value of largest size. A coupling is the size of eQVzz/h, for the isotope's tabulated quadrupole moment Q (Stone, IAEA, INDC(NDS)-0833, 2021). A site's number counts its element's sites in the structure's order.", "Spin–orbit coupling is left out, which can move the gradients at and beside Ta. In our tests it moved some heavy elements' by next to nothing, and Bi's in Bi₂Se₃ by over half."], "caution": "Some of these results are doubtful; see the notes after them.", "structure": {"cell": {"a": 3.306, "c": 11.464}, "sites": [["Ta", "2g", 0, 0, 0.3429], ["Ta", "2h", "1/3", "2/3", 0.1499], ["C", "2i", "2/3", "1/3", 0.2502], ["P", "1a", 0, 0, 0], ["S", "1d", "1/3", "2/3", 0.5]], "relaxed_in": "r²SCAN", "starting_structure": "a calculated one from the Open Quantum Materials Database"}, "values": {"sites": {"Ta1": {"Vzz_1e21_V_per_m2": 7.72, "asymmetry": 0.0, "isotope": "181Ta", "quadrupole_coupling_size_MHz": 592, "highest_NQR_line_MHz": 127}, "Ta2": {"Vzz_1e21_V_per_m2": -2.32, "asymmetry": 0.0, "isotope": "181Ta", "quadrupole_coupling_size_MHz": 177, "highest_NQR_line_MHz": 38.0}, "C": {"Vzz_1e21_V_per_m2": 0.37, "asymmetry": 0.0}, "P": {"Vzz_1e21_V_per_m2": -0.09, "asymmetry": 0.0}, "S": {"Vzz_1e21_V_per_m2": 4.33, "asymmetry": 0.0, "Vzz_axis": "along c", "isotope": "33S", "quadrupole_coupling_size_MHz": 7.27, "highest_NQR_line_MHz": 3.63}}}, "ground_state": {"method": "r²SCAN", "program": "dft", "energy_above_hull_meV_per_atom": 89, "magnetic_order": "none"}, "notes_on_the_results": {"notes": ["By Löwdin's projections, S's p orbital along the axis of Vzz holds 1.49 electrons, and the two across it 1.57 each on average. These counts move charge from anions to cations, so they compare only between sites with like neighbours, and to about 0.03 electron. In our tests an imbalance of under 0.2 electron followed the gradient poorly.", "At Ta1, Ta2, C and P, a coarser mesh of k-points may change the gradient by up to a quarter, or by 0.04 × 10²¹ V/m² where it is small."]}, "run_times": {"this_property": ["r²SCAN single point with electric field gradients (8 atoms, 4,375 k-points): 12 s on 16 vCPUs (AMD EPYC).", "r²SCAN single point with electric field gradients (8 atoms, 2,166 k-points): 35 s on 4 vCPUs (Intel Xeon).", "r²SCAN single point (8 atoms, 1,125 k-points): 27 s on 4 vCPUs (Intel Xeon).", "Together these used 7.3 vCPU-minutes."]}}